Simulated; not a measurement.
{"material": "amorphous SiO₂/largely crystalline HfO₂ with an oxide layer of 75% Ce and 25% Sc", "family": "dipole layers between amorphous silica and largely crystalline hafnia", "design": {"dopant": "Ce", "codopant": "Sc", "share": 25}, "added_cations_1e14_per_cm2": {"Ce": 5.44, "Sc": 1.81}, "method": "Learned potentials made this structure. NEP89 quenched the two films, and PET-MAD relaxed them, and then, with every mass set to 25 u, melted the middle of the stack at 5000 K, held it at 3200 K for 4.5 ps, cooled it to 1400 K in 9 ps and then to 100 K, and relaxed it. r²SCAN at 500 eV (PAW, Γ point, dipole correction) then relaxed it for up to 12 steps, towards 0.12 eV/Å. Atoms tagged 0 stayed where the potentials put them, and those tagged 2 moved as one body. The undoped stacks' and crystalline oxides' values were calculated beforehand in the DFT code, with the same PAW files. A threshold shift is the vacuum step of a blank, which is the same stack with a layer of HfO₂, less this stack's.", "check_against_measurements": "This method missed its check: for six elements, differences between mean shifts were 0.32 V off, where 0.25 was allowed and predicting no change gives 0.44. That supports a large change's direction, and not its size. The other quantities are unchecked. No measured shift was compared for Ce. Measured with Sc alone, in other stacks: −0.05 V for a whole film of its oxide, with fixed charge taken out (Adachi et al., ECS Transactions 11(4), 157, 2007).", "limits": "There is no silicon channel, gate metal or fixed charge, and the layer was put at the interface by hand. The potentials have no explicit long-range electrostatics. PET-MAD's energies favour large dipoles more than r²SCAN's do, so it probably exaggerates differences between layers. The slab's free faces can set its gap. The melt's height is fixed by an assumed volume for each oxide, which the added thickness mostly repeats.", "note": "This is one small glass. Its step scatters from glass to glass by 0.6 to 1.2 V, depending on the layer, so only the mean of many is a prediction. A state's shares are as the DFT code divides it among the atoms, and another division would give other shares.", "zero_of_the_shifts": "The blank only adds HfO₂ to HfO₂, which should shift nothing, yet its vacuum step lies 0.26 ± 0.05 V from that of the stack with no layer, for an unknown cause. So the zero of these shifts is unsure by about that much, and those from the blank were mostly more negative than the measured ones.", "threshold_shift_of_all_cells_V": {"mean": -0.376, "standard_error": 0.057, "cells": 125, "mean_from_the_stack_with_no_layer": -0.111}, "r2SCAN": {"vacuum_step_hafnia_less_silica_eV": -1.341, "slab_gap_eV": 1.602, "highest_filled_state_shares": {"O": 0.95, "Si": 0.0, "Hf": 0.04, "Ce": 0.01, "Sc": 0.0}, "lowest_empty_state_shares": {"O": 0.03, "Si": 0.0, "Hf": 0.0, "Ce": 0.97, "Sc": 0.0}, "threshold_shift_V": 0.05, "largest_force_left_eV_per_angstrom": 0.445, "dopants": {"Ce": {"effective_coordination_number": 5.17, "oxygen_bond_angstrom": 2.246, "share_of_its_oxygens_on_Si": 0.43, "share_of_its_oxygens_on_Hf": 0.54}, "Sc": {"effective_coordination_number": 4.16, "oxygen_bond_angstrom": 2.051, "share_of_its_oxygens_on_Si": 0.8, "share_of_its_oxygens_on_Hf": 0.1}}, "Si_O_Si_bridges": 40, "oxygens_on_one_Si": 16, "O_O_bonds": 0}, "structure_from_the_learned_potentials": {"cell_angstrom": [10.5, 10.5, 29.0], "elements": "O Si O Si O O O Si Si Si Si O O O O O O O Si O O O O O O O O Si Si O O O Si Si Si Si O O O O O Si O Si Si O O Si O O O Si Si Si O O Si O O O O O O O O O O Si Si O O Si O O O Hf Hf O O O O Hf Hf O O Hf O O O Hf Hf O Hf O O O O O O Hf Hf Hf O Hf Hf O O O O O O O O O Hf Hf Hf O O O O Hf Hf O O O Hf O O Hf O Hf Hf O Hf O O O O Hf O O O O O Ce O O O O O O O Sc O O Ce Sc Ce Ce O O O Ce O Ce O", "tags": "00011100100010000111001100100010110000110000111000011111110011111011111012211122112222122111112111222211121111111112222122222211112121212212222211111111111111111111111", "positions_angstrom": [[5.39, 8.342, 5.689], [2.246, 3.444, 5.773], [2.34, 6.485, 7.757], [3.699, 7.75, 10.693], [4.474, 5.185, 15.148], [10.487, 5.468, 13.83], [1.194, 2.421, 5.056], [0.856, 8.887, 6.272], [4.087, 5.46, 13.552], [4.861, 2.137, 6.388], [2.404, 6.354, 6.128], [0.125, 1.775, 7.381], [9.123, 9.838, 10.71], [1.341, 10.381, 5.834], [5.27, 7.155, 8.005], [6.27, 3.005, 6.4], [5.158, 4.375, 8.248], [3.717, 3.699, 10.059], [4.722, 4.922, 9.758], [3.341, 0.555, 13.959], [3.773, 2.955, 5.481], [7.704, 4.504, 8.283], [7.361, 8.55, 12.272], [3.85, 6.177, 10.31], [3.962, 6.274, 5.759], [1.108, 8.76, 7.869], [2.444, 8.25, 9.844], [6.443, 4.4, 7.252], [5.823, 9.786, 6.303], [7.312, 9.922, 5.714], [7.003, 0.394, 9.794], [1.628, 7.661, 5.533], [5.446, 4.066, 15.84], [7.518, 4.365, 9.922], [0.986, 2.712, 8.361], [5.941, 8.342, 8.86], [6.418, 5.698, 6.26], [5.719, 9.681, 7.932], [1.458, 3.201, 13.531], [8.584, 5.845, 17.966], [4.353, 1.982, 7.939], [0.433, 1.247, 5.877], [5.031, 0.62, 5.829], [8.786, 10.09, 6.267], [8.88, 9.172, 12.236], [5.119, 8.458, 10.25], [4.685, 1.412, 10.411], [1.553, 7.498, 8.771], [9.752, 8.802, 6.004], [9.444, 0.815, 5.415], [1.853, 4.984, 5.438], [2.764, 9.99, 15.049], [10.463, 5.107, 10.118], [6.296, 1.474, 10.747], [3.466, 8.352, 12.152], [8.124, 0.504, 16.276], [1.2, 4.709, 13.029], [9.087, 2.689, 14.68], [0.121, 3.906, 9.008], [8.699, 10.322, 7.882], [7.527, 8.359, 9.166], [4.167, 4.016, 12.865], [8.623, 2.298, 18.155], [0.399, 6.543, 9.458], [2.039, 1.891, 9.367], [2.088, 3.343, 7.372], [7.132, 2.856, 10.411], [8.178, 9.873, 9.382], [3.67, 2.215, 9.397], [6.202, 5.203, 10.402], [8.882, 4.994, 10.532], [5.295, 6.881, 6.403], [6.906, 7.723, 16.276], [7.824, 0.502, 23.94], [7.496, 9.252, 22.127], [4.823, 5.898, 19.878], [2.17, 0.524, 18.437], [0.892, 7.488, 20.339], [10.265, 0.507, 23.889], [4.967, 9.259, 21.931], [0.894, 0.565, 20.229], [8.226, 9.074, 15.587], [1.134, 4.002, 22.416], [2.573, 4.001, 23.942], [5.014, 7.507, 23.889], [8.97, 5.752, 23.516], [5.812, 3.992, 20.18], [7.824, 4.002, 23.944], [2.247, 2.252, 22.128], [7.575, 0.49, 18.299], [7.483, 7.546, 18.499], [5.091, 6.671, 13.21], [4.8, 7.937, 16.829], [3.207, 2.345, 18.643], [2.574, 0.501, 23.942], [10.062, 8.092, 12.369], [2.515, 3.016, 15.842], [1.514, 9.114, 14.567], [7.496, 2.254, 22.129], [3.718, 5.752, 23.517], [3.719, 9.251, 23.516], [6.384, 4.004, 22.417], [0.696, 1.912, 17.993], [10.081, 5.702, 19.744], [4.845, 9.266, 19.832], [2.246, 9.252, 22.127], [0.752, 3.959, 20.219], [6.12, 9.234, 18.202], [2.244, 0.342, 16.366], [0.106, 4.169, 16.421], [6.102, 1.906, 18.267], [5.796, 6.382, 18.164], [4.037, 8.913, 15.273], [1.008, 9.208, 18.384], [10.076, 2.305, 19.711], [1.133, 0.502, 22.416], [8.97, 2.253, 23.517], [10.265, 4.008, 23.886], [10.219, 2.26, 21.932], [0.86, 6.013, 18.218], [7.825, 7.502, 23.941], [1.134, 7.503, 22.414], [8.969, 9.252, 23.516], [2.574, 7.501, 23.94], [10.218, 9.262, 21.93], [10.218, 5.761, 21.93], [4.808, 2.046, 19.797], [8.707, 9.109, 17.867], [6.16, 0.431, 20.283], [2.153, 7.538, 18.66], [2.246, 5.751, 22.127], [10.057, 9.234, 19.785], [6.384, 7.502, 22.416], [0.87, 4.834, 11.434], [6.383, 0.502, 22.415], [3.646, 7.573, 20.071], [7.497, 5.752, 22.13], [10.265, 7.508, 23.887], [3.265, 6.692, 17.158], [3.719, 2.252, 23.518], [4.969, 2.258, 21.933], [5.014, 4.006, 23.889], [5.015, 0.504, 23.888], [4.968, 5.761, 21.932], [3.609, 9.114, 18.061], [9.138, 5.391, 15.641], [9.565, 7.562, 15.236], [6.247, 7.578, 20.306], [7.056, 4.425, 15.98], [5.399, 2.653, 15.009], [2.42, 5.823, 13.436], [6.543, 9.863, 14.627], [4.895, 4.026, 17.358], [3.468, 2.54, 14.035], [8.766, 4.076, 19.914], [6.451, 1.094, 12.319], [7.243, 3.944, 18.332], [0.639, 7.563, 13.835], [2.54, 4.272, 17.601], [0.448, 2.208, 15.627], [8.923, 10.11, 13.628], [8.923, 7.508, 19.941], [3.149, 5.057, 19.422], [5.4, 8.827, 13.036], [3.61, 0.346, 19.974], [7.348, 1.439, 14.307], [8.889, 0.424, 19.826]]}, "structure_after_r2SCAN": {"cell_angstrom": [10.5, 10.5, 29.0], "elements": "O Si O Si O O O Si Si Si Si O O O O O O O Si O O O O O O O O Si Si O O O Si Si Si Si O O O O O Si O Si Si O O Si O O O Si Si Si O O Si O O O O O O O O O O Si Si O O Si O O O Hf Hf O O O O Hf Hf O O Hf O O O Hf Hf O Hf O O O O O O Hf Hf Hf O Hf Hf O O O O O O O O O Hf Hf Hf O O O O Hf Hf O O O Hf O O Hf O Hf Hf O Hf O O O O Hf O O O O O Ce O O O O O O O Sc O O Ce Sc Ce Ce O O O Ce O Ce O", "tags": "00011100100010000111001100100010110000110000111000011111110011111011111012211122112222122111112111222211121111111112222122222211112121212212222211111111111111111111111", "positions_angstrom": [[5.39, 8.342, 5.689], [2.246, 3.444, 5.773], [2.34, 6.485, 7.757], [3.703, 7.695, 10.725], [5.361, 5.336, 14.742], [11.203, 5.518, 13.704], [1.194, 2.421, 5.056], [0.856, 8.887, 6.272], [4.734, 5.426, 13.171], [4.861, 2.137, 6.388], [2.404, 6.354, 6.128], [0.125, 1.775, 7.381], [9.352, 9.793, 10.533], [1.341, 10.381, 5.834], [5.27, 7.155, 8.005], [6.27, 3.005, 6.4], [5.158, 4.375, 8.248], [3.736, 3.684, 10.064], [4.767, 4.888, 9.762], [4.048, 0.399, 13.62], [3.773, 2.955, 5.481], [7.704, 4.504, 8.283], [7.798, 8.455, 12.146], [3.902, 6.146, 10.295], [3.962, 6.274, 5.759], [1.108, 8.76, 7.869], [2.51, 8.222, 9.801], [6.443, 4.4, 7.252], [5.823, 9.786, 6.303], [7.312, 9.922, 5.714], [7.065, 0.309, 9.83], [1.628, 7.661, 5.533], [6.113, 4.048, 15.488], [7.585, 4.358, 9.915], [0.986, 2.712, 8.361], [5.941, 8.342, 8.86], [6.418, 5.698, 6.26], [5.719, 9.681, 7.932], [2.051, 3.114, 13.116], [9.116, 5.662, 17.682], [4.353, 1.982, 7.939], [0.433, 1.247, 5.877], [5.031, 0.62, 5.829], [8.786, 10.09, 6.267], [9.317, 9.064, 12.037], [5.118, 8.461, 10.278], [4.75, 1.428, 10.4], [1.553, 7.498, 8.771], [9.752, 8.802, 6.004], [9.444, 0.815, 5.415], [1.853, 4.984, 5.438], [3.402, 9.873, 14.716], [10.524, 5.118, 10.096], [6.373, 1.465, 10.697], [3.316, 8.173, 12.189], [8.64, 0.406, 15.952], [1.743, 4.664, 12.773], [9.709, 2.366, 14.118], [0.121, 3.906, 9.008], [8.699, 10.322, 7.882], [7.529, 8.334, 9.165], [4.911, 3.96, 12.576], [9.237, 2.112, 17.806], [0.37, 6.568, 9.426], [2.049, 1.889, 9.368], [2.088, 3.343, 7.372], [7.229, 2.822, 10.366], [8.243, 9.819, 9.353], [3.679, 2.206, 9.393], [6.256, 5.172, 10.386], [8.95, 4.972, 10.562], [5.295, 6.881, 6.403], [7.639, 7.451, 15.873], [8.435, 0.308, 23.49], [8.107, 9.058, 21.676], [5.372, 5.711, 19.447], [2.731, 0.424, 18.04], [1.494, 7.241, 19.859], [10.876, 0.312, 23.439], [5.578, 9.064, 21.48], [1.516, 0.418, 19.794], [8.816, 8.975, 15.281], [1.744, 3.807, 21.965], [3.184, 3.806, 23.492], [5.625, 7.312, 23.438], [9.581, 5.558, 23.065], [6.346, 3.812, 19.719], [8.435, 3.807, 23.494], [2.858, 2.057, 21.678], [8.157, 0.301, 18.028], [8.051, 7.425, 18.076], [5.515, 6.734, 12.693], [5.271, 7.293, 16.175], [3.752, 2.292, 18.388], [3.185, 0.306, 23.491], [10.566, 8.054, 12.09], [3.125, 2.811, 15.378], [1.943, 9.356, 14.269], [8.107, 2.059, 21.678], [4.329, 5.557, 23.066], [4.33, 9.056, 23.065], [6.994, 3.809, 21.967], [1.313, 1.797, 17.521], [10.625, 5.55, 19.322], [5.489, 9.003, 19.336], [2.857, 9.058, 21.677], [1.385, 3.8, 19.702], [6.89, 9.149, 17.846], [3.174, 0.164, 16.105], [0.674, 3.874, 15.971], [6.696, 1.757, 17.827], [6.289, 6.271, 17.717], [4.49, 8.609, 14.769], [1.766, 9.025, 17.999], [10.682, 2.14, 19.296], [1.744, 0.308, 21.966], [9.581, 2.058, 23.067], [10.876, 3.813, 23.436], [10.83, 2.065, 21.481], [1.238, 5.884, 17.644], [8.436, 7.307, 23.491], [1.745, 7.308, 21.963], [9.58, 9.057, 23.066], [3.185, 7.306, 23.49], [10.829, 9.067, 21.48], [10.828, 5.566, 21.48], [5.425, 1.848, 19.367], [9.395, 8.956, 17.456], [6.79, 0.262, 19.847], [2.812, 7.23, 18.22], [2.857, 5.556, 21.677], [10.717, 9.032, 19.32], [6.994, 7.308, 21.966], [1.105, 4.853, 11.272], [6.994, 0.307, 21.965], [4.239, 7.413, 19.747], [8.108, 5.557, 21.679], [10.876, 7.313, 23.436], [3.594, 6.306, 16.477], [4.33, 2.057, 23.067], [5.58, 2.063, 21.483], [5.625, 3.812, 23.438], [5.626, 0.309, 23.438], [5.578, 5.566, 21.482], [4.424, 8.48, 17.541], [9.981, 5.591, 15.543], [10.304, 7.611, 14.992], [6.844, 7.33, 19.85], [7.731, 4.284, 15.664], [5.973, 2.656, 14.649], [3.07, 5.642, 13.111], [6.999, 9.744, 14.387], [5.424, 3.946, 16.933], [4.13, 2.426, 13.619], [9.366, 3.878, 19.561], [6.562, 1.027, 12.251], [7.861, 3.733, 17.942], [1.505, 7.715, 13.31], [2.938, 3.998, 17.201], [1.008, 2.006, 15.05], [9.396, 9.997, 13.42], [9.51, 7.376, 19.52], [3.59, 5.216, 18.844], [5.812, 8.894, 12.79], [4.277, 0.088, 19.341], [7.828, 1.317, 14.09], [9.54, 0.218, 19.459]]}, "run_times": ["melt and quench of 2 cells with the learned potential PET-MAD, 64 runs (167 atoms): 2,553 to 7,236 s each on 4 vCPUs (AMD EPYC, Intel Xeon).", "r²SCAN relaxation, 128 runs (167 atoms): 514 to 8,829 s each on 16 vCPUs (AMD EPYC, Intel Xeon).", "HSE06 single point, 4 runs (167 atoms): 463 to 1,348 s each on 16 vCPUs (AMD EPYC, Intel Xeon)."]}